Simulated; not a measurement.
{"formula": "Rb4SnS4", "space_group": "P-43n", "property": "effective masses", "method": {"name": "r²SCAN+rVV10 without spin–orbit coupling or phonons, as the bare bands' conductivity masses, averaged over each edge's carriers at 300 K", "program": "The DFT code and BoltzTraP2 26.3.1", "known_error": "We have no test on bands as narrow as its holes', whose masses depend strongly on the functional, and whose real carriers often hop as small polarons, while in our tests the electrons' masses of 12 semiconductors were 8% off HSE06's."}, "notes": ["The distance to the next band is the least at one k-point, among the states within 0.1 eV of the edge.", "A density-of-states mass gives the effective density of states at 300 K, and can lie under the conductivity mass where a band isn't parabolic.", "Spin–orbit coupling splits a degenerate valence top, and in our tests on nine cubic crystals made the holes' density-of-states mass 1.8 times lighter.", "The remaining notes are on the crystal's structure and ground state.", "The gap in r²SCAN+rVV10 is typically 20 to 30% too narrow, by our tests."], "caution": "The crystal's structure or ground state is in some doubt; see the notes after the results.", "structure": {"cell": {"a": 13.425}, "sites": [["Rb", "8e", 0.1534, 0.1534, 0.1534], ["Rb", "24i", 0.085, 0.3475, 0.8629], ["Sn", "2a", 0, 0, 0], ["Sn", "6c", 0.25, 0.5, 0], ["S", "8e", 0.3971, 0.3971, 0.3971], ["S", "24i", 0.0994, 0.3474, 0.612]], "relaxed_in": "r²SCAN+rVV10", "starting_structure": "a measured one from the Crystallography Open Database"}, "values": {"electron_mass_mₑ": 0.47, "electron_density_of_states_mass_mₑ": 0.46, "effective_density_of_conduction_states_at_300_K_per_cm3": 7.8e+18, "conduction_bottom_at": "Γ", "distance_to_the_next_conduction_band_eV": 0.37, "hole_mass_mₑ": 22, "hole_density_of_states_mass_mₑ": 16, "effective_density_of_valence_states_at_300_K_per_cm3": 1.5e+21, "valence_top_at": "Γ", "distance_to_the_next_valence_band_eV": 0.0}, "ground_state": {"method": "r²SCAN+rVV10", "program": "dft", "energy_above_hull_meV_per_atom": 0, "magnetic_order": "none"}, "notes_on_the_results": {"notes": ["Three bands meet at the valence top, to within 5 meV.", "The remaining notes are on the crystal's structure and ground state.", "Learned potentials relaxed some other structures of this formula and put them higher, and DFT didn't calculate them, so one may still be lower."]}, "run_times": {"this_property": ["r²SCAN+rVV10 single point with band energies, 6 runs (72 atoms, 4 k-points): from 27 s (bands at 5 k-points) to 11 min (bands at 320 k-points) on 16 vCPUs, summing to 30 min.", "BoltzTraP2, band interpolation and Boltzmann transport (72 atoms, 45 bands, 57 irreducible k-points): 7 s on 4 vCPUs (AMD EPYC).", "Together these used 7.9 vCPU-hours."]}}